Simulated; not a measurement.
{"formula": "Cs4La3NpS8", "space_group": "R-3m", "property": "relaxed structure and formation energy", "method": {"name": "r²SCAN+rVV10", "program": "dft", "known_error": "On compounds of Pa to Cm in our tests, with or without rVV10, it missed over 50 measured formation enthalpies by 0.07 to 0.08 eV per atom and 147 volumes by 2.2% on average."}, "notes": ["A learned potential took the relaxation's first steps, and DFT finished it. No distortion of lower symmetry was looked for, except any that an order of spins or orbitals brings, so the crystal may be unstable against one.", "The values with spin–orbit coupling rest on a further run, with no atom moved and the spins started along c. All the others leave it out. With Pa to Cm we haven't tested the coupling's effect on the formation energy against measurement, and it can differ much between functionals and between programs.", "The hull is built from a list of measured and predicted phases of these elements, in the same method. Most of those were relaxed by a learned potential and then loosely by DFT, which in a few left the potential's cell as it was.", "In our tests the cohesive energies of Th to Cm missed by up to 1 eV per atom.", "A label such as Cs1 counts that element's sites, in the structure's order.", "The formation energy is relative to bcc Cs, double hcp La, α-Np and orthorhombic S₈.", "Our list of phases has no other structure of this formula, so none was compared.", "A partly filled 5f shell has several states in r²SCAN, and a calculation can end in one that is up to 0.1 eV per atom above the lowest, with another gap and another ranking of the magnetic orders.", "The moments on neptunium are the spins alone, without the orbital moment, which opposes the spin and is usually as large or larger. The real moments on neptunium, and their order, may be quite different, or they may vanish.", "Neptunium has no stable isotope, so this crystal is radioactive.", "With spin–orbit coupling a gap in r²SCAN+rVV10 is usually too narrow, so it needn't be nearer the real one than the gap without.", "r²SCAN+rVV10 can choose the wrong magnetic order, or give one to a crystal that really has none."], "caution": "Some of these results are doubtful; see the notes after them.", "structure": {"cell": {"a": 8.56, "c": 24.082}, "sites": [["Cs", "3a", 0, 0, 0], ["Cs", "9e", 0.5, 0, 0], ["La", "9d", 0.5, 0, 0.5], ["Np", "3b", 0, 0, 0.5], ["S", "6c", 0, 0, 0.2301], ["S", "18h", 0.1638, 0.8362, 0.5625]], "relaxed_in": "r²SCAN+rVV10", "before_relaxation": {"source": "a calculated one from the Alexandria database", "space_group": "R-3m", "cell": {"a": 8.623, "c": 24.2}, "sites": [["Cs", "3a", 0, 0, 0], ["Cs", "9e", 0.5, 0, 0], ["La", "9d", 0.5, 0, 0.5], ["Np", "3b", 0, 0, 0.5], ["S", "6c", 0, 0, 0.2293], ["S", "18h", 0.1628, 0.8372, 0.5614]]}}, "values": {"formation_energy_eV_per_atom": -2.126, "energy_above_hull_meV_per_atom": 2, "cohesive_energy_eV_per_atom": 4.96, "band_gap_eV": 0.98, "density_g_per_cm3": 4.7, "volume_Å3_per_atom": 31.83, "magnetic_order": "ferromagnetic", "kind_of_order_is_decided_in_this_method": false, "net_moment_μB_per_formula_unit": 4.0, "formation_energy_with_spin_orbit_eV_per_atom": -2.114, "band_gap_with_spin_orbit_eV": 0.73, "dimensions_of_bonding": 3, "is_polar": false, "nearest_neighbours_Å": {"Np–S": 2.86, "La–S": 2.91, "Cs–S": 3.51}, "neighbours": {"Cs1": "6 S at 3.55 Å [CsS₆ octahedron, angles 76 to 104°]", "Cs2": "6 S at 3.51 Å", "La": "6 S at 2.91 Å [LaS₆ octahedron, angles 83 to 97°]", "Np": "6 S at 2.86 Å [NpS₆ octahedron, angles 85 to 95°]", "S1": "3 La at 2.91 Å and 3 Cs at 3.51 Å", "S2": "1 Np at 2.86 Å, 2 La at 2.91 Å and 3 Cs (2 at 3.51 and 1 at 3.55 Å)"}, "lowest_mixture_of_other_formulas": [{"formula": "CsLaS2", "space_group": "P6_3/mmc", "share_of_atoms": 0.75, "formation_energy_eV_per_atom": -2.196, "structure_is_by_analogy": true}, {"formula": "CsNpS2", "space_group": "P6_3/mmc", "share_of_atoms": 0.25, "formation_energy_eV_per_atom": -1.926, "structure_is_from": "Alexandria"}], "energy_above_that_mixture_meV_per_atom": 2}, "notes_on_the_results": {"notes": ["Another state ties with parallel spins, which are shown by convention.", "Through its 6 S, La shares edges with 4 La and 2 Np. Through its 6 S, Np shares edges with 6 La. That count leaves out Cs.", "The magnetic order is undecided, since the lowest states are too close to rank with confidence.", "The gap depends on the order: in r²SCAN+rVV10 and on the same k-points, another state, with opposed spins and no net moment, has a gap that is 0.08 eV wider.", "Whether the band gap is direct is left open, since the calculated cell is nearly 4 copies of a smaller one, whose bands it folds together. r²SCAN puts the filled 5f levels of neptunium too high and the empty ones too low, so the real gap may be much wider than r²SCAN's.", "A run with spin–orbit coupling can settle in several states, so it was started both afresh and from the saved density of a run without the coupling. The start from the density gives the values with the coupling, since it ended 63 meV per Np atom below the fresh start, which had a gap of 0.71 eV. These starts can't rule out a still lower state. Each run that read the density was on the DFT code, and its time includes a repeat of the run that saved it."]}, "run_times": {"relaxation_and_ground_state": ["The learned potential PET-OMat, first guess at the structure, which DFT may not use (16 atoms): 7 s on 4 vCPUs (Intel Xeon).", "r²SCAN+rVV10 single point (16 atoms, 25 k-points, spin-polarised): 2.7 min on 4 vCPUs (Intel Xeon).", "r²SCAN+rVV10 single point, 10 runs (spin-polarised): from 37 s (16 atoms, 50 k-points, light settings) to 28 min (64 atoms, 16 k-points, light settings) on 16 vCPUs (Intel Xeon), summing to 42 min.", "r²SCAN+rVV10 single point (64 atoms, 64 k-points, spin-polarised): 55 min on 32 vCPUs (Intel Xeon).", "r²SCAN+rVV10 relaxation (16 atoms, 50 k-points, spin-polarised, 5 steps): 3.8 min on 16 vCPUs (Intel Xeon).", "r²SCAN+rVV10 single point, with its SCF unconverged (64 atoms, 64 k-points, spin-polarised): 2.5 h on 16 vCPUs (Intel Xeon).", "r²SCAN+rVV10 single point with band energies, 3 runs (16 atoms, spin-polarised): from 51 s (25 k-points, bands at 8 k-points) to 2.0 min (256 k-points, bands at 48 k-points) on 16 vCPUs (Intel Xeon), summing to 3.9 min.", "r²SCAN+rVV10+SOC single point with band energies, 2 runs (16 atoms, 25 k-points): 2.8 min (bands at 8 k-points) and 7.6 min (with a search for the band edges over many further k-points) on 16 vCPUs (Intel Xeon).", "r²SCAN+rVV10+SOC single point with band energies, 2 runs (16 atoms, 25 k-points): 7.8 min (bands at 8 k-points) and 22 min (with a search for the band edges over many further k-points) on 4 vCPUs (Intel Xeon).", "Together these used 88 vCPU-hours."]}}